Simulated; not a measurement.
{"formula": "La2IrAg", "space_group": "Pnma", "property": "optical response and colour of a metal", "method": {"name": "r²SCAN", "program": "dft", "known_error": "In our tests on 21 metals, its reflectance near 633 nm missed the measured one by 4 percentage points in the median, but by 19 to 28 in copper, TiN and AuAl₂, and in an earlier test by 38 in VN."}, "notes": ["The spectrum is that of independent particles, without local fields or spin–orbit coupling. The free electrons' damping isn't calculated, but taken as 0.1 eV. The transitions between bands are smeared by 0.1 eV, and their lifetimes, which would smooth peaks and dips, are left out.", "A reflectance is a flat surface's at normal incidence, and the colour is that of its mirror reflection in daylight. They and ε are means over polarisations. The film is free-standing and has that mean ε, and the sunlight is AM1.5G. The sphere is far smaller than the wavelength, and a value for a range is a mean over photon energy.", "r²SCAN puts the filled d bands of Ag too high, so any transitions from them begin too low, in a true metal by some tenths of an eV. r²SCAN misplaces the f levels of La, so the transitions from or to them are unreliable.", "The lowest plasmon is taken as the first energy at which ε₁ rises through zero with an ε₂ under 2, or under 5 if that zero is sharp. The strongest peak of energy loss can lie far higher. Over 8 eV ε₁ often grazes zero, so the plasmon can be many eV wide, and another zero could have counted. Its energy hasn't been tested against measurement."], "values": {"unscreened_plasma_energy_of_free_electrons_eV": 2.37, "least_unscreened_plasma_energy_over_polarisations_eV": 2.13, "polarisation_of_plasmon_and_onset": "along a", "lowest_plasmon_eV": 11.23, "interband_onset_eV": null, "reflectance_percent": {"450 nm": 49, "550 nm": 49, "633 nm": 49, "650 nm": 50}, "permittivity_at_633_nm": {"ε1": 1.2, "ε2": 17}, "interband_ε2": {"0.5 eV": 82, "0.75 eV": 40, "1 eV": 27, "1.25 eV": 16, "1.5 eV": 18, "2 eV": 16, "3 eV": 13, "5 eV": 7.6}, "colour_CIELAB": {"L*": 75, "a*": 0, "b*": -1, "C*": 1}, "sunlight_absorbed_by_an_opaque_piece_percent": 46, "daylight_through_a_10_nm_film_percent": 27, "width_of_hyperbolic_range_eV": 0.0, "absorption_of_a_small_sphere_in_water_um2_per_um3": {"400 to 700 nm": 16, "700 to 1350 nm": 7.0}, "mean_interband_ε2_from_800_to_2500_nm": 32}, "structure": {"cell": {"a": 7.602, "b": 7.524, "c": 7.586}, "sites": [["La", "8d", 0.1769, 0.0034, 0.1801], ["Ir", "4c", 0.3897, 0.25, 0.3945], ["Ag", "4c", 0.5012, 0.25, 0.0033]], "relaxed_in": "r²SCAN", "starting_structure": "a calculated one from the Open Quantum Materials Database"}, "ground_state": {"method": "r²SCAN", "program": "dft", "energy_above_hull_meV_per_atom": 48, "magnetic_order": "none"}, "notes_on_the_results": {"notes": ["The free electrons' plasma energy is 2.37 eV (2.5 along a, 2.4 along b and 2.1 along c). The plasmon is given for light polarised along a, where the crystal conducts best. That polarisation's ε₁ first rises through zero at 1.21 eV, but with an ε₂ of 15 that is too damped to count as a plasmon. The lowest zero that is sharp, or has little loss, is the plasmon at 11.23 eV.", "For light polarised along a, the ε₂ of the transitions between bands is already over 1 at 0.3 eV, the lowest energy that is looked at, so no onset is given. A clear window, in which it stays under 1 just above the plasmon, is looked for only where the plasmon lies under 5 eV.", "At 633 nm, depending on the polarisation, it reflects 52% along a, 47% along b and 49% along c, a contrast of 4 points by the unrounded values.", "The absorption of a small sphere of it in water has no strong, clear peak between 0.5 and 5 eV, but rises to 66 μm² per μm³ by 5 eV. The sphere's plasmon needs ε₁ near −3.5 and a small ε₂.", "From 2.31 eV to 3.76 eV, ε₁ is negative for one polarisation and positive for another, and that is the widest of several such stretches. But to count as hyperbolic it has to be larger in size than ε₂ in both, and no such range is 0.05 eV wide. Within that stretch it comes nearest at 3.49 eV, where ε is −1.8 + 9.5i along a, 2.5 + 13i along b and −1.3 + 9.8i along c.", "The remaining notes are on the crystal's structure and ground state.", "The crystal lies 48 meV per atom above another structure of this formula, one built by analogy with a form of La₂CoAg, in space group P2_1/m."]}, "run_times": {"this_property": ["r²SCAN single point with independent-particle optics (16 atoms, 128 k-points, 353 bands, k·p interpolation between the k-points): 4.1 min on 4 vCPUs (AMD EPYC)."]}}